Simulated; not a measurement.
{"series": "Defects on C's site in diamond, at a charge of −1, as scatterers of heat", "what_changes": "the guest", "about": "These values are gathered from the members' own records, and the series may have further members that aren't given here. A pair of members is compared in the methods that have both. The methods disagree on it if two put it in opposite orders, each by more than any stated margin, and it's otherwise too close to tell if one is within that margin. Signs are counted likewise. A percentage is null where the mean size is within the margin. Agreement between methods doesn't show that they're right.", "quantities": [{"quantity": "the thermal resistivity that 1e20 defects per cm³ add at 300 K, in m K/kW", "methods_and_checks": ["Each value is from VASP's force constants in that method, our T-matrix for one defect, and phono3py's Boltzmann equation, with our own sum over the three lowest branches. HSE06 and PBEsol take part of their force constants from r²SCAN, so the three aren't independent. Scattering by free carriers is left out, and for dopants that give them the measured added resistivity is typically four times r²SCAN's. For other impurities r²SCAN's is typically off by a factor of 1.6, either way. Both missed our pass mark of 1.5. Defects nearly always lower the conductivity, so the tally of signs says little here."], "members": [{"member": "H", "note": "In r²SCAN the guest has moved 0.6 Å off the site of the C that it replaces, so it isn't a plain substitution.", "r²SCAN": 0.959, "HSE06": 0.806, "PBEsol": 0.873}, {"member": "B", "r²SCAN": 0.0623, "HSE06": 0.0581, "PBEsol": 0.0646}, {"member": "N", "r²SCAN": 0.725, "HSE06": 0.656, "PBEsol": 0.701}, {"member": "O", "note": "It's rough in every method, for a reason that its own record gives.", "r²SCAN": 1.14, "HSE06": 1.02, "PBEsol": 1.22}, {"member": "F", "r²SCAN": 1.36, "HSE06": 1.23, "PBEsol": 1.3}, {"member": "Al", "r²SCAN": 0.963, "HSE06": 0.858, "PBEsol": 0.951}, {"member": "Cl", "note": "It's rough in PBEsol, for a reason that its own record gives.", "r²SCAN": 1.46, "HSE06": 1.3, "PBEsol": 1.59}, {"member": "Ca", "note": "It's rough in PBEsol, for a reason that its own record gives.", "r²SCAN": 1.86, "HSE06": 1.69, "PBEsol": 1.85}, {"member": "Sc", "r²SCAN": 1.86, "HSE06": 1.74, "PBEsol": 1.83}, {"member": "Ti", "note": "It's rough in r²SCAN, for a reason that its own record gives.", "r²SCAN": 1.84}, {"member": "V", "r²SCAN": 1.52, "HSE06": 1.4, "PBEsol": 1.51}, {"member": "Cr", "note": "It's rough in r²SCAN and HSE06, for a reason that its own record gives.", "r²SCAN": 1.42, "HSE06": 1.26}, {"member": "Mn", "r²SCAN": 1.33, "HSE06": 1.22, "PBEsol": 1.31}, {"member": "Ni", "r²SCAN": 1.32, "HSE06": 1.21, "PBEsol": 1.3}, {"member": "Cu", "note": "It's rough in r²SCAN, for a reason that its own record gives.", "r²SCAN": 1.99}, {"member": "Ga", "r²SCAN": 1.41, "HSE06": 1.29, "PBEsol": 1.39}, {"member": "Sr", "r²SCAN": 2.24}, {"member": "Y", "r²SCAN": 2.1, "HSE06": 1.93, "PBEsol": 2.07}, {"member": "Nb", "r²SCAN": 1.77, "HSE06": 1.64, "PBEsol": 1.76}, {"member": "Mo", "note": "It's rough in r²SCAN and HSE06, for a reason that its own record gives.", "r²SCAN": 1.8, "HSE06": 1.64}, {"member": "Pd", "r²SCAN": 1.59, "HSE06": 1.47, "PBEsol": 1.57}, {"member": "In", "r²SCAN": 1.78, "HSE06": 1.64, "PBEsol": 1.74}, {"member": "Te", "note": "In r²SCAN the guest has moved 0.6 Å off the site of the C that it replaces, so it isn't a plain substitution.", "r²SCAN": 2.73, "HSE06": 2.55, "PBEsol": 2.83}, {"member": "La", "r²SCAN": 2.23, "HSE06": 2.03, "PBEsol": 2.18}, {"member": "Gd", "r²SCAN": 2.27, "HSE06": 2.09, "PBEsol": 2.23}, {"member": "Er", "r²SCAN": 2.25, "HSE06": 2.09, "PBEsol": 2.2}, {"member": "W", "note": "It's rough in r²SCAN, for a reason that its own record gives.", "r²SCAN": 2.22}, {"member": "Re", "r²SCAN": 1.89, "HSE06": 1.77, "PBEsol": 1.85}, {"member": "Ir", "note": "It's rough in HSE06 and PBEsol, for a reason that its own record gives.", "r²SCAN": 2.46, "HSE06": 2.26, "PBEsol": 2.42}, {"member": "Pt", "r²SCAN": 1.84, "HSE06": 1.72, "PBEsol": 1.81}, {"member": "Au", "note": "It's rough in every method, for a reason that its own record gives.", "r²SCAN": 2.83, "HSE06": 2.67, "PBEsol": 2.95}], "agreement": {"all methods": {"on_each_member's_sign": {"agree": 27, "disagree": 0}, "on_each_pair's_order": {"agree": 339, "disagree": 7, "too_close_to_tell": 5}}, "HSE06 against r²SCAN": {"on_each_member's_sign": {"agree": 27, "disagree": 0}, "on_each_pair's_order": {"agree": 344, "disagree": 2, "too_close_to_tell": 5}, "mean_difference": -0.137, "mean_absolute_difference_as_percent_of_the_mean_size": 8.2, "mean_absolute_difference_in_changes_between_members_as_percent_of_their_mean_size": 6.3}, "PBEsol against r²SCAN": {"on_each_member's_sign": {"agree": 25, "disagree": 0}, "on_each_pair's_order": {"agree": 293, "disagree": 4, "too_close_to_tell": 3}, "mean_difference": -0.00839, "mean_absolute_difference_as_percent_of_the_mean_size": 2.6, "mean_absolute_difference_in_changes_between_members_as_percent_of_their_mean_size": 7.6}}}, {"quantity": "the fall in the conductivity, as a mean over directions, at 300 K with 1e20 defects per cm³, in per cent", "methods_and_checks": ["Each value is from VASP's force constants in that method, our T-matrix for one defect, and phono3py's Boltzmann equation, with our own sum over the three lowest branches. HSE06 and PBEsol take part of their force constants from r²SCAN, so the three aren't independent. Scattering by free carriers is left out, and for dopants that give them the measured added resistivity is typically four times r²SCAN's. For other impurities r²SCAN's is typically off by a factor of 1.6, either way. Both missed our pass mark of 1.5. Defects nearly always lower the conductivity, so the tally of signs says little here."], "members": [{"member": "H", "note": "In r²SCAN the guest has moved 0.6 Å off the site of the C that it replaces, so it isn't a plain substitution.", "r²SCAN": 68.4, "HSE06": 67.0, "PBEsol": 66.0}, {"member": "B", "r²SCAN": 12.3, "HSE06": 12.7, "PBEsol": 12.6}, {"member": "N", "r²SCAN": 62.0, "HSE06": 62.2, "PBEsol": 60.9}, {"member": "O", "note": "It's rough in every method, for a reason that its own record gives.", "r²SCAN": 72.0, "HSE06": 72.0, "PBEsol": 73.1}, {"member": "F", "r²SCAN": 75.4, "HSE06": 75.6, "PBEsol": 74.4}, {"member": "Al", "r²SCAN": 68.4, "HSE06": 68.3, "PBEsol": 67.9}, {"member": "Cl", "note": "It's rough in PBEsol, for a reason that its own record gives.", "r²SCAN": 76.7, "HSE06": 76.5, "PBEsol": 77.9}, {"member": "Ca", "note": "It's rough in PBEsol, for a reason that its own record gives.", "r²SCAN": 80.7, "HSE06": 80.9, "PBEsol": 80.4}, {"member": "Sc", "r²SCAN": 80.7, "HSE06": 81.4, "PBEsol": 80.3}, {"member": "Ti", "note": "It's rough in r²SCAN, for a reason that its own record gives.", "r²SCAN": 80.6}, {"member": "V", "r²SCAN": 77.3, "HSE06": 77.8, "PBEsol": 77.0}, {"member": "Cr", "note": "It's rough in r²SCAN and HSE06, for a reason that its own record gives.", "r²SCAN": 76.2, "HSE06": 76.0}, {"member": "Mn", "r²SCAN": 75.0, "HSE06": 75.4, "PBEsol": 74.5}, {"member": "Ni", "r²SCAN": 74.8, "HSE06": 75.2, "PBEsol": 74.3}, {"member": "Cu", "note": "It's rough in r²SCAN, for a reason that its own record gives.", "r²SCAN": 81.7}, {"member": "Ga", "r²SCAN": 76.1, "HSE06": 76.5, "PBEsol": 75.5}, {"member": "Sr", "r²SCAN": 83.5}, {"member": "Y", "r²SCAN": 82.5, "HSE06": 82.9, "PBEsol": 82.1}, {"member": "Nb", "r²SCAN": 80.0, "HSE06": 80.5, "PBEsol": 79.6}, {"member": "Mo", "note": "It's rough in r²SCAN and HSE06, for a reason that its own record gives.", "r²SCAN": 80.2, "HSE06": 80.5}, {"member": "Pd", "r²SCAN": 78.2, "HSE06": 78.7, "PBEsol": 77.7}, {"member": "In", "r²SCAN": 80.1, "HSE06": 80.5, "PBEsol": 79.4}, {"member": "Te", "note": "In r²SCAN the guest has moved 0.6 Å off the site of the C that it replaces, so it isn't a plain substitution.", "r²SCAN": 86.0, "HSE06": 86.5, "PBEsol": 86.3}, {"member": "La", "r²SCAN": 83.4, "HSE06": 83.6, "PBEsol": 82.9}, {"member": "Gd", "r²SCAN": 83.6, "HSE06": 84.0, "PBEsol": 83.2}, {"member": "Er", "r²SCAN": 83.5, "HSE06": 84.0, "PBEsol": 83.0}, {"member": "W", "note": "It's rough in r²SCAN, for a reason that its own record gives.", "r²SCAN": 83.3}, {"member": "Re", "r²SCAN": 81.0, "HSE06": 81.6, "PBEsol": 80.4}, {"member": "Ir", "note": "It's rough in HSE06 and PBEsol, for a reason that its own record gives.", "r²SCAN": 84.7, "HSE06": 85.0, "PBEsol": 84.3}, {"member": "Pt", "r²SCAN": 80.6, "HSE06": 81.2, "PBEsol": 80.1}, {"member": "Au", "note": "It's rough in every method, for a reason that its own record gives.", "r²SCAN": 86.4, "HSE06": 87.0, "PBEsol": 86.7}], "agreement": {"margin": 1.0, "all methods": {"on_each_member's_sign": {"agree": 27, "disagree": 0}, "on_each_pair's_order": {"agree": 306, "disagree": 0, "too_close_to_tell": 45}}, "HSE06 against r²SCAN": {"on_each_member's_sign": {"agree": 27, "disagree": 0}, "on_each_pair's_order": {"agree": 308, "disagree": 0, "too_close_to_tell": 43}, "mean_difference": 0.27, "mean_absolute_difference_as_percent_of_the_mean_size": 0.5, "mean_absolute_difference_in_changes_between_members_as_percent_of_their_mean_size": 3.5}, "PBEsol against r²SCAN": {"on_each_member's_sign": {"agree": 25, "disagree": 0}, "on_each_pair's_order": {"agree": 269, "disagree": 0, "too_close_to_tell": 31}, "mean_difference": -0.372, "mean_absolute_difference_as_percent_of_the_mean_size": 0.8, "mean_absolute_difference_in_changes_between_members_as_percent_of_their_mean_size": 5.9}}}, {"quantity": "the guest's mean stiffness against being moved alone, as a change in per cent from that of the atom that it replaces", "methods_and_checks": ["Each value is from VASP's force constants in that method, our T-matrix for one defect, and phono3py's Boltzmann equation, with our own sum over the three lowest branches. HSE06 and PBEsol take part of their force constants from r²SCAN, so the three aren't independent. Scattering by free carriers is left out, and for dopants that give them the measured added resistivity is typically four times r²SCAN's. For other impurities r²SCAN's is typically off by a factor of 1.6, either way. Both missed our pass mark of 1.5."], "members": [{"member": "H", "note": "In r²SCAN the guest has moved 0.6 Å off the site of the C that it replaces, so it isn't a plain substitution.", "r²SCAN": -67.0, "HSE06": -68.0, "PBEsol": -69.0}, {"member": "B", "r²SCAN": -9.0, "HSE06": -11.0, "PBEsol": -9.0}, {"member": "N", "r²SCAN": -5.0, "HSE06": -4.0, "PBEsol": -6.0}, {"member": "O", "note": "It's rough in every method, for a reason that its own record gives.", "r²SCAN": -39.0, "HSE06": -35.0, "PBEsol": -47.0}, {"member": "F", "r²SCAN": -53.0, "HSE06": -52.0, "PBEsol": -55.0}, {"member": "Al", "r²SCAN": -6.0, "HSE06": -10.0, "PBEsol": -8.0}, {"member": "Cl", "note": "It's rough in PBEsol, for a reason that its own record gives.", "r²SCAN": -47.0, "HSE06": -47.0, "PBEsol": -50.0}, {"member": "Ca", "note": "It's rough in PBEsol, for a reason that its own record gives.", "r²SCAN": -33.0, "HSE06": -34.0, "PBEsol": -34.0}, {"member": "Sc", "r²SCAN": -30.0, "HSE06": -33.0, "PBEsol": -32.0}, {"member": "Ti", "note": "It's rough in r²SCAN, for a reason that its own record gives.", "r²SCAN": -26.0}, {"member": "V", "r²SCAN": -16.0, "HSE06": -21.0, "PBEsol": -20.0}, {"member": "Cr", "note": "It's rough in r²SCAN and HSE06, for a reason that its own record gives.", "r²SCAN": -11.0, "HSE06": -16.0}, {"member": "Mn", "r²SCAN": 3.0, "HSE06": -3.0, "PBEsol": -1.0}, {"member": "Ni", "r²SCAN": -20.0, "HSE06": -22.0, "PBEsol": -21.0}, {"member": "Cu", "note": "It's rough in r²SCAN, for a reason that its own record gives.", "r²SCAN": -27.0}, {"member": "Ga", "r²SCAN": -2.0, "HSE06": -6.0, "PBEsol": -3.0}, {"member": "Sr", "r²SCAN": -28.0}, {"member": "Y", "r²SCAN": -25.0, "HSE06": -28.0, "PBEsol": -26.0}, {"member": "Nb", "r²SCAN": -13.0, "HSE06": -19.0, "PBEsol": -16.0}, {"member": "Mo", "note": "It's rough in r²SCAN and HSE06, for a reason that its own record gives.", "r²SCAN": -7.0, "HSE06": -13.0}, {"member": "Pd", "r²SCAN": -17.0, "HSE06": -20.0, "PBEsol": -16.0}, {"member": "In", "r²SCAN": 3.0, "HSE06": 0.0, "PBEsol": 2.0}, {"member": "Te", "note": "In r²SCAN the guest has moved 0.6 Å off the site of the C that it replaces, so it isn't a plain substitution.", "r²SCAN": 0.0, "HSE06": -3.0, "PBEsol": -2.0}, {"member": "La", "r²SCAN": -24.0, "HSE06": -28.0, "PBEsol": -27.0}, {"member": "Gd", "r²SCAN": -16.0, "HSE06": -20.0, "PBEsol": -17.0}, {"member": "Er", "r²SCAN": -11.0, "HSE06": -14.0, "PBEsol": -13.0}, {"member": "W", "note": "It's rough in r²SCAN, for a reason that its own record gives.", "r²SCAN": 12.0}, {"member": "Re", "r²SCAN": 27.0, "HSE06": 19.0, "PBEsol": 21.0}, {"member": "Ir", "note": "It's rough in HSE06 and PBEsol, for a reason that its own record gives.", "r²SCAN": 24.0, "HSE06": 22.0, "PBEsol": 24.0}, {"member": "Pt", "r²SCAN": -4.0, "HSE06": -5.0, "PBEsol": -2.0}, {"member": "Au", "note": "It's rough in every method, for a reason that its own record gives.", "r²SCAN": -12.0, "HSE06": -14.0, "PBEsol": -11.0}], "agreement": {"margin": 2.0, "all methods": {"on_each_member's_sign": {"agree": 22, "disagree": 1, "too_close_to_tell": 4}, "on_each_pair's_order": {"agree": 309, "disagree": 1, "too_close_to_tell": 41}}, "HSE06 against r²SCAN": {"on_each_member's_sign": {"agree": 23, "disagree": 1, "too_close_to_tell": 3}, "on_each_pair's_order": {"agree": 311, "disagree": 1, "too_close_to_tell": 39}, "mean_difference": -2.78, "mean_absolute_difference_as_percent_of_the_mean_size": 16.6, "mean_absolute_difference_in_changes_between_members_as_percent_of_their_mean_size": 12.3}, "PBEsol against r²SCAN": {"on_each_member's_sign": {"agree": 20, "disagree": 0, "too_close_to_tell": 5}, "on_each_pair's_order": {"agree": 275, "disagree": 1, "too_close_to_tell": 24}, "mean_difference": -1.84, "mean_absolute_difference_as_percent_of_the_mean_size": 10.7, "mean_absolute_difference_in_changes_between_members_as_percent_of_their_mean_size": 9.6}}}]}